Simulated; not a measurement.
{"molecule": "CoH2", "what": "The cross section and rate for the ionisation of cobalt dihydride by electrons, with its polarisability, in the gas", "formula": "H2Co", "about": "Each species is calculated as one molecule in vacuum, in its lowest form found. Molecules are chosen to fill series, and some have never been made.", "series": ["The ions of MH2, in the gas", "The ions of CoHX, in the gas", "The ions of CoX2, in the gas", "The ions of Co(MeCp)₂₋ₙHₙ, in the gas", "The ions of Co(EtCp)₂₋ₙHₙ, in the gas", "The ions of CoH₂₋ₙFₙ, in the gas", "The ions of CoH₂₋ₙClₙ, in the gas", "The ions of CoH₂₋ₙ(iPr-amd)ₙ, in the gas"], "method": {"structure": "The lowest form found of the neutral, a quartet, from starts that the learned potential OrbMol-v2 proposed. It was relaxed in ωB97X-D3(BJ), in PySCF.", "cross_section": "The binary-encounter-Bethe (BEB) model of Kim and Rudd (Phys. Rev. A 50, 3954), a formula with no fitted constant, on the binding and kinetic energies of Hartree–Fock orbitals from PySCF 2.15.1. Those are in def2-TZVP. The level with the largest share (100%) of the orbital that ωB97X-D3(BJ)'s ion lacks is moved to ωB97M-V's vertical ionisation energy, as is any that lies above that, and the others keep Hartree–Fock's energies, which are often too deep. The rates depend strongly on those levels, so they're rougher than the peak. It's the total over all the ions that a collision gives, but leaves out excitation followed by autoionisation. Orbitals of like energies are listed together. Atoms beyond Ne have that basis uncontracted, and SBKJC core potentials, after Huo and Kim (Chem. Phys. Lett. 319, 576). Ionisation from those cores is left out.", "on_G₀W₀'s_levels": "The same sum, on ωB97X-D3(BJ)'s orbitals in that basis, with their binding energies from PySCF's G₀W₀ (density-fitted, by analytic continuation), and with no level moved. Each estimates a band of the photoelectron spectrum, without spin–orbit coupling, though beyond about 20 eV a real band often breaks up into satellites. Levels that DFT puts deeper than 40 eV only keep DFT's energies, and are marked so. A level's make-up is Löwdin's, in the free atoms' orbitals. Each spin has levels of its own, which only roughly stand for the ion's multiplets.", "dipole_and_polarisability": "ωB97M-V without its VV10 term, in PySCF, with all electrons in x2c-TZVPPall and diffuse functions. The polarisability is the electronic part alone, from the dipole in small static fields."}, "checks_against_measurements": ["On 1 measured peak cross section of a transition metal's compound, BEB on Hartree–Fock's levels is off by 0.30 Å² (2.0%), but that is too few to judge. BEB on G₀W₀'s levels is off by 9.7%.", "The rates, and the cross sections away from the peak, aren't checked.", "On 23 measured first photoelectron bands of transition metals' compounds (mostly closed shells), G₀W₀ is off by a mean of 0.25 eV (2.6%) and at most 0.7 eV, which passes the limit of 5% that was set beforehand. Their deeper levels aren't checked.", "On 16 measured polarisabilities (of hydrides, halides, three metallocenes and OsO4), ωB97M-V is off by a mean of 0.31 Å³ (3.6%), which passes the limit of 6% that was set beforehand, as do its trends. It had no case like this one, so this counts as unchecked."], "doubts": ["Some of these results are doubtful; see the notes after them."], "vertical_ionisation_energy_eV": {"ωB97M-V": 10.13, "PBE0-D3(BJ)": 9.89, "r²SCAN-D4": 9.84, "B2GP-PLYP-D3(BJ)": 9.99, "CCSD(T)": 10.06}, "Hartree–Fock_orbitals_[binding_eV,kinetic_eV,electrons]": [[10.1, 15.5, 1, "moved to the ionisation energy"], [10.6, 15.9, 1, "moved to the ionisation energy"], [11.9, 23.8, 1], [12.8, 18.8, 1], [15.6, 212.1, 2], [18.5, 221.6, 2], [19.9, 218.5, 3], [77.7, 114.2, 3], [87.6, 116.4, 3], [121.8, 60.2, 1], [130.1, 61.0, 1]], "BEB_cross_section_Å²": {"12 eV": 0.355, "15 eV": 1.12, "20 eV": 2.2, "30 eV": 3.52, "50 eV": 4.35, "70 eV": 4.43, "100 eV": 4.25, "200 eV": 3.48, "500 eV": 2.21, "1000 eV": 1.41}, "its_peak": {"eV": 64, "Å²": 4.44}, "BEB_rate_coefficient_for_Maxwellian_electrons_m³_per_s": {"kT = 2 eV": {"value": 1.8e-16, "with_the_methods'_highest_and_lowest_ionisation_energies": [1.8e-16, 2e-16]}, "kT = 3 eV": {"value": 1.4e-15, "with_the_methods'_highest_and_lowest_ionisation_energies": [1.4e-15, 1.5e-15]}, "kT = 5 eV": {"value": 8.1e-15, "with_the_methods'_highest_and_lowest_ionisation_energies": [8.1e-15, 8.4e-15]}, "kT = 10 eV": {"value": 3.7e-14, "with_the_methods'_highest_and_lowest_ionisation_energies": [3.7e-14, 3.8e-14]}}, "on_G₀W₀'s_levels": {"G₀W₀_levels_[binding_eV,kinetic_eV,electrons,make-up]": [[10.1, 16.4, 2, "96% H 1s"], [11.6, 45.4, 1, "50% Co 4s, 37% H 1s"], [12.0, 212.1, 2, "100% Co 3d"], [12.6, 39.8, 1, "53% H 1s, 27% Co 4s"], [14.1, 220.3, 2, "100% Co 3d"], [15.1, 224.1, 2, "100% Co 3d"], [15.3, 180.0, 1, "85% Co 3d"], [68.9, 114.1, 3, "100% Co 3p", "DFT's"], [73.2, 115.6, 3, "100% Co 3p", "DFT's"], [107.1, 60.0, 1, "99% Co 3s", "DFT's"], [111.1, 60.6, 1, "99% Co 3s", "DFT's"]], "BEB_cross_section_Å²": {"12 eV": 0.359, "15 eV": 1.14, "20 eV": 2.31, "30 eV": 3.67, "50 eV": 4.61, "70 eV": 4.77, "100 eV": 4.69, "200 eV": 3.98, "500 eV": 2.59, "1000 eV": 1.67}, "its_peak": {"eV": 74, "Å²": 4.78}, "BEB_rate_coefficient_for_Maxwellian_electrons_m³_per_s": {"kT = 2 eV": 1.8e-16, "kT = 3 eV": 1.4e-15, "kT = 5 eV": 8.4e-15, "kT = 10 eV": 3.9e-14}, "agreement": "Its first level, at 10.12 eV, is within 1% of ωB97M-V's vertical ionisation energy. Its peak is 8% above that on Hartree–Fock's levels, and its rate at kT = 3 eV is 3% above theirs."}, "in_ωB97M-V": {"dipole_moment_D": 0.01, "mean_polarisability_Å³": 4.86}, "atoms_in_ωB97X-D3(BJ)_Å": "Co 0.000 0.000 0.000; H 1.500 -0.140 0.552; H -1.501 0.136 -0.550", "notes_on_the_results": {"doubts": ["The run of CoH2⁺ at the neutral's structure with spin–orbit coupling didn't converge in its own spin, so its values lack that shift."]}, "run_times": ["ωB97X-D3(BJ) relaxations of a neutral species, with its vibrations, and its single points in four functionals and with spin–orbit coupling, and its ions at that structure, its Hartree–Fock orbitals and its dipole in small fields, in PySCF (3 atoms): 153 s on 4 vCPUs (AMD EPYC).", "ωB97X-D3(BJ) single points of a neutral and its cation, with the neutral's Hartree–Fock orbitals and G0W0 levels, in PySCF (3 atoms): 23 s on 4 vCPUs (AMD EPYC)."]}